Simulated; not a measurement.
{"formula": "ScTa2Ru", "space_group": "Immm", "property": "plasma frequency and Fermi velocity", "method": {"name": "r²SCAN", "program": "The DFT code and BoltzTraP2 26.3.1", "known_error": "In our tests on 28 metals, its plasma frequencies missed the measured ones by 13% in the median and were mostly too high, most of all in the magnets Fe and FeSn, at 1.7 and 2.6 times the measured."}, "notes": ["BoltzTraP2 interpolated the bands from 3306 irreducible k-points. The sums over the Fermi surface are at 300 K, without spin–orbit coupling. The plasma frequency is Drude's, unscreened. All electrons are taken to have one mean free path λ, which isn't calculated. Correlations that make electrons heavier are left out."], "values": {"plasma_frequency_eV": 4.71, "rms_fermi_velocity_1e5_m_per_s": 4.6, "resistivity_times_mean_free_path_1e-16_ohm_m2": 10.9, "lowest_plasma_frequency_eV": 3.63, "highest_plasma_frequency_eV": 5.49, "resistivity_times_mean_free_path_along_best_axis_1e-16_ohm_m2": 7.86, "resistivity_times_mean_free_path_along_worst_axis_1e-16_ohm_m2": 18.4}, "structure": {"cell": {"a": 3.199, "b": 4.529, "c": 9.61}, "sites": [["Sc", "2a", 0, 0, 0], ["Ta", "4j", 0.5, 0, 0.2679], ["Ru", "2c", 0.5, 0.5, 0]], "relaxed_in": "r²SCAN", "starting_structure": "a calculated one from the Alexandria database"}, "ground_state": {"method": "r²SCAN", "program": "dft", "energy_above_hull_meV_per_atom": 87, "magnetic_order": "none"}, "notes_on_the_results": {"notes": ["The plasma frequency is 5.49 eV along a, 4.82 along b and 3.63 along c, with a root mean square of 4.71. On their own k-mesh, these sums have 0.70 states per eV and atom at the Fermi level.", "The resistivity times λ is 7.86 × 10⁻¹⁶ Ω m² along a, 10.8 along b and 18.4 along c, with a harmonic mean of 10.9."]}, "run_times": {"this_property": ["r²SCAN single point with band energies, 5 runs (4 atoms, 576 k-points): from 13 s to 38 s (both of those: bands at 320 k-points) on 4 vCPUs, summing to 1.7 min.", "r²SCAN single point with band energies, 3 runs (4 atoms, 576 k-points): from 6 s (bands at 1,178 k-points) to 12 s (bands at 1,653 k-points) on 16 vCPUs (AMD EPYC), summing to 26 s.", "BoltzTraP2, band interpolation and Boltzmann transport, 3 runs (4 atoms, 4 bands): from 7 s (188 irreducible k-points) to 11 s (1,178 irreducible k-points) on 4 vCPUs (AMD EPYC), summing to 26 s.", "BoltzTraP2, band interpolation and Boltzmann transport (4 atoms, 4 bands, 3,306 irreducible k-points): 49 s on 32 vCPUs (AMD EPYC).", "Together these used 42 vCPU-minutes."]}}